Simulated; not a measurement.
{"material": "amorphous In₉₀Si₁₀ oxide", "nominal_atomic_percent": {"In": 35.29, "O": 60.78, "Si": 3.92}, "how_its_cells_were_made": "The learned potential PET-MAD-S 1.6 cooled 6 melts of about 102 atoms (starting temperature 3300 to 3700 K) at 74 to 220 K/ps, with its pressure corrected to DFT's, to 45% of their starting temperature, and then to 300 K in a few ps. VASP, in r²SCAN+rVV10 without spin, then relaxed each glass's atoms and volume at 0 K. Springs kept the hot anions from pairing. So fast a quench leaves more disorder than a real glass has, and the composition may really crystallise or unmix.", "cell": "Number 4 of 6. One cell's values scatter about the glass's.", "atoms_in_the_cell": {"In": 36, "O": 62, "Si": 4}, "structure": {"method": "A learned potential's quench, last relaxed in r²SCAN+rVV10 by our DFT code.", "cubic_cell_side_angstrom": 11.062, "positions_angstrom": {"In": [[5.47, 8.94, 8.18], [10.43, 3.78, 4.63], [8.82, 10.62, 1.29], [1.61, 6.12, 2.45], [1.27, 2.3, 8.11], [7.87, 7.63, 6.42], [2.05, 1.73, 2.87], [6.44, 0.42, 6.47], [7.45, 4.69, 2.82], [7.4, 5.56, 8.8], [1.57, 4.6, 10.47], [6.74, 9.36, 4.07], [9.13, 2.49, 9.08], [2.85, 10.57, 7.7], [4.49, 3.7, 2.8], [7.15, 2.54, 0.72], [7.47, 3.94, 5.96], [9.87, 5.83, 0.62], [1.48, 7.78, 9.04], [2.11, 4.83, 5.49], [5.34, 2.94, 8.84], [5.23, 6.28, 5.24], [10.79, 9.29, 5.91], [9.33, 8.31, 9.18], [0.23, 0.02, 10.47], [3.11, 1.56, 10.93], [3.74, 5.8, 8.14], [3.81, 8.71, 0.23], [7.29, 7.95, 0.6], [10.45, 2.53, 1.41], [2.52, 7.92, 5.78], [9.2, 7.24, 3.45], [4.61, 5.51, 0.21], [4.02, 2.4, 5.85], [10.74, 5.28, 7.86], [1.05, 9.23, 2.52]], "O": [[0.08, 3.55, 9.27], [4.68, 0.78, 4.76], [3.19, 4.99, 1.64], [10.57, 1.01, 8.39], [5.94, 2.55, 6.84], [9.05, 1.15, 2.62], [8.56, 9.3, 10.79], [5.92, 4.25, 1.26], [4.09, 10.74, 0.58], [5.9, 9.65, 10.22], [8.8, 4.2, 7.76], [7.93, 9.05, 2.39], [8.21, 1.1, 7.51], [0.14, 9.1, 9.86], [8.82, 5.17, 4.42], [6.72, 5.67, 6.75], [3.04, 3.26, 9.53], [8.81, 3.84, 1.26], [8.13, 6.4, 1.87], [3.78, 4.32, 6.7], [3.37, 8.81, 9.2], [1.37, 9.05, 7.25], [2.0, 0.56, 9.4], [2.97, 3.22, 4.24], [3.41, 9.79, 5.68], [7.35, 0.31, 4.53], [3.25, 6.4, 4.51], [2.46, 10.83, 3.42], [4.79, 9.53, 3.43], [9.7, 7.04, 7.44], [8.62, 2.56, 4.91], [10.8, 7.22, 2.07], [4.4, 7.39, 6.95], [2.49, 1.4, 6.78], [1.21, 1.67, 0.76], [7.16, 7.73, 8.46], [6.9, 2.51, 2.92], [10.37, 0.28, 5.86], [2.95, 6.19, 10.04], [1.74, 6.26, 7.3], [5.38, 5.03, 9.29], [0.65, 5.39, 4.15], [6.85, 7.28, 4.47], [6.82, 0.46, 0.83], [5.34, 7.36, 0.62], [5.83, 4.49, 4.28], [0.46, 3.78, 6.49], [8.48, 6.5, 10.31], [2.36, 7.98, 1.52], [10.94, 10.44, 1.43], [0.2, 6.2, 9.77], [0.43, 4.6, 1.12], [0.94, 8.44, 4.43], [5.18, 1.43, 10.23], [9.52, 1.33, 10.9], [6.58, 9.39, 6.27], [4.93, 10.97, 7.85], [9.36, 9.75, 7.6], [9.11, 8.55, 4.98], [0.23, 2.5, 3.31], [3.78, 2.1, 1.78], [7.28, 3.2, 9.78]], "Si": [[7.98, 1.58, 3.74], [5.57, 11.05, 10.96], [3.85, 10.51, 4.28], [9.6, 0.27, 7.27]]}}, "density": {"method": "The volume that VASP's r²SCAN+rVV10 gave after the learned potential's quench.", "known_error": "It was 4% from the measured density (root mean square) in 45 oxide glasses and dense films.", "g_per_cm3": 6.43}, "thermal_conductivity": {"method": "Calculated by the harmonic theory of Allen and Feldman, in r²SCAN+rVV10 without spin, by our plane-wave PAW DFT code. That relaxed the cell's atoms again at its volume, to 0.003 eV/Å, and found its force constants by perturbation theory, at 500 eV and Γ. They were interpolated to 4×4×4 wavevectors, with the long-ranged forces of the Born charges. A mode's diffusivity sums its couplings to the others by the heat flux, and we gave that sum's delta function a Gaussian's standard deviation of 1 meV, which is four spacings of the lower half of the modes. The modes have Bose–Einstein statistics, and the structure is frozen at every temperature. Anharmonicity, the long free paths of sound waves, any electrons' heat and a film's interfaces are left out.", "known_error": "It usually reads low, and it failed its check on films. For about 55 bulk oxide glasses at room temperature, it gave a median 0.8 of the measured value, and 0.65 to 1.1 for eight in ten. About a quarter of those were measured as diffusivities, which we multiplied by our own heat capacities. For 19 oxide and nitride films the median was 0.8 too, but that range was 0.5 to 1.6, and it predicted the changes between one laboratory's films no better than assuming none. In–Zn and In–Ga–Zn oxides read 0.45 to 0.75, and no oxide of Hf or Zr could be checked. Other temperatures are nearly unchecked, and the cold values can be much lower still, as Si₃N₄'s was at 100 K.", "at_300_k_w_per_m_k": 0.729, "along_x_y_and_z_at_300_k_w_per_m_k": [0.793, 0.742, 0.654], "by_temperature_w_per_m_k": {"100 K": 0.428, "150 K": 0.553, "200 K": 0.636, "250 K": 0.691, "300 K": 0.729, "400 K": 0.774, "500 K": 0.799, "600 K": 0.813}}, "dielectric_response": {"method": "Perturbation theory in r²SCAN+rVV10 by our DFT code, on a shifted 2×2×2 mesh, with the ions' part from the harmonic modes at Γ. One soft mode can dominate that part in a cell.", "known_error": "These weren't themselves checked against measurements. In 356 oxide cells both constants were a median 2% above those of a method in VASP, whose static constant erred by about 25% against measured oxides. That one was 1.6 to 1.8 times too high for five of nine films with much La or Zr, and only 0.4 to 0.6 of the four highest measured constants, those of Nb₂O₅, SrTa₂O₆, LaLuO₃ and a bismuth borate.", "electronic_dielectric_constant": 4.2, "static_dielectric_constant": 17.6, "mean_born_charges_e": {"In": 3.24, "O": -2.09, "Si": 3.25}}, "notes_on_the_results": {"remarks": ["2 of the 6 melts showed Bragg peaks at first, and ended amorphous only when cooled again, faster."]}, "run_times": ["r²SCAN+rVV10 relaxation, perturbation theory with a field and Allen–Feldman sums in our DFT code (102 atoms): 679 s on 16 vCPUs (AMD EPYC)."]}